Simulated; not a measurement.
{"material": "amorphous Ta₄₈Hf₂₆La₁₅Nb₁₁ oxide", "nominal_atomic_percent": {"Hf": 8.07, "La": 4.66, "Nb": 3.42, "O": 68.94, "Ta": 14.91}, "how_its_cells_were_made": "The learned potential PET-MAD-S 1.6 cooled 6 melts of about 100 atoms (starting temperature 4400 to 4500 K) at 97 to 99 K/ps, with its pressure corrected to DFT's, to 45% of their starting temperature, and then to 300 K in a few ps. VASP, in r²SCAN+rVV10 without spin, then relaxed each glass's atoms and volume at 0 K. Springs kept the hot anions from pairing. So fast a quench leaves more disorder than a real glass has, and the composition may really crystallise or unmix.", "cells": 6, "density": {"method": "The volume that VASP's r²SCAN+rVV10 gave after the learned potential's quench.", "known_error": "It was 4% from the measured density (root mean square) in 45 oxide glasses and dense films.", "g_per_cm3": 7.6}, "thermal_conductivity": {"method": "Calculated by the harmonic theory of Allen and Feldman, in r²SCAN+rVV10 without spin, by our plane-wave PAW DFT code. That relaxed each cell's atoms again at its volume, to 0.003 eV/Å, and found its force constants by perturbation theory, at 500 eV and Γ. They were interpolated to 4×4×4 wavevectors, with the long-ranged forces of the Born charges. A mode's diffusivity sums its couplings to the others by the heat flux, and we gave that sum's delta function a Gaussian's standard deviation of 1 to 1.1 meV, which is four spacings of the lower half of the modes. The modes have Bose–Einstein statistics, and the structure is frozen at every temperature. Anharmonicity, the long free paths of sound waves, any electrons' heat and a film's interfaces are left out.", "known_error": "It usually reads low, and it failed its check on films. For about 55 bulk oxide glasses at room temperature, it gave a median 0.8 of the measured value, and 0.65 to 1.1 for eight in ten. About a quarter of those were measured as diffusivities, which we multiplied by our own heat capacities. For 19 oxide and nitride films the median was 0.8 too, but that range was 0.5 to 1.6, and it predicted the changes between one laboratory's films no better than assuming none. In–Zn and In–Ga–Zn oxides read 0.45 to 0.75, and no oxide of Hf or Zr could be checked. Other temperatures are nearly unchecked, and the cold values can be much lower still, as Si₃N₄'s was at 100 K.", "numerical_tests": "In tests on three to fourteen oxide cells each, other k-points, a higher cutoff or HSE06 moved the value at 300 K by under 2%. Twice the atoms moved Al₂O₃'s by 2%, and SiO₂'s by −1 ± 8%. VASP's force constants, with our own sum, agreed within 3% in two cells.", "cautions": ["Some of these results are doubtful; see the notes after them."], "at_300_k_w_per_m_k": 0.706, "its_standard_error_over_the_cells": 0.01, "by_cell_at_300_k_w_per_m_k": {"1": 0.707, "2": 0.72, "3": 0.732, "4": 0.65, "5": 0.711, "6": 0.714}, "thermal_diffusivity_at_300_k_mm2_per_s": 0.307, "by_temperature_w_per_m_k": {"100 K": 0.36, "150 K": 0.488, "200 K": 0.583, "250 K": 0.654, "300 K": 0.706, "400 K": 0.773, "500 K": 0.812, "600 K": 0.836}, "notes_on_the_results": {"cautions": ["In cell 6, some interpolated modes away from Γ are imaginary, and are left out."]}}, "minimum_thermal_conductivity": {"method": "Cahill and Pohl's formula, for comparison, with the speeds of sound from Voigt's averages of VASP's r²SCAN+rVV10 elastic constants. For those a learned potential proposed how the ions follow a strain.", "known_error": "For about 75 oxides and nitrides, the value at 300 K was a median 1.0 times the measured one, and 0.7 to 1.6 for eight in ten. Such cells' Young's moduli average about a fifth under the measured ones, so the speeds are probably a tenth low.", "longitudinal_and_transverse_speeds_km_per_s": [4.2, 2.26], "at_300_k_w_per_m_k": 0.79, "at_high_temperature_w_per_m_k": 0.85}, "thermodynamics": {"method": "Our harmonic sums over the same r²SCAN+rVV10 modes of our DFT code, at constant volume.", "known_error": "They weren't checked against measurements. They leave out anharmonicity, expansion, the glass transition and the configurational entropy.", "heat_capacity_j_per_g_k": {"100 K": 0.134, "150 K": 0.195, "200 K": 0.241, "250 K": 0.277, "300 K": 0.303, "400 K": 0.337, "500 K": 0.357, "600 K": 0.37}, "vibrational_entropy_at_300_k_j_per_k_and_mole_of_atoms": 20.9, "zero_point_energy_mev_per_atom": 68.6}, "vibrations": {"method": "Our sums over the same harmonic r²SCAN+rVV10 modes and Allen–Feldman diffusivities of our DFT code, with the cells pooled. A participation ratio is 1 where all atoms share a mode's energy equally.", "known_error": "They weren't checked against measurements. In four cells of various glasses, VASP's wavenumbers agreed within about 5 cm⁻¹ (root mean square). So small a cell describes the lowest band poorly, and overstates a localised mode's participation ratio.", "columns": ["per cent of the modes", "their mean diffusivity in mm²/s", "per cent of the conductivity at 300 K", "their mean participation ratio at Γ", "per cent of the infrared intensity at Γ, by the Born charges of every cell"], "by_wavenumber_per_cm": {"0 to 50": [2.5, 0.656, 7.1, 0.17, 0.2], "50 to 100": [8.9, 0.427, 16.3, 0.25, 0.9], "100 to 150": [9.6, 0.34, 13.7, 0.29, 1.9], "150 to 200": [9.4, 0.283, 10.9, 0.37, 3.8], "200 to 250": [8.5, 0.263, 8.9, 0.38, 5.3], "250 to 300": [7.6, 0.271, 7.7, 0.36, 7.9], "300 to 350": [7.2, 0.28, 7.1, 0.35, 9.6], "350 to 400": [6.5, 0.273, 5.9, 0.33, 8.4], "400 to 450": [6.2, 0.254, 4.9, 0.29, 9.5], "450 to 500": [5.4, 0.231, 3.6, 0.24, 7.8], "500 to 550": [4.6, 0.223, 2.7, 0.21, 8.7], "550 to 600": [4.3, 0.246, 2.5, 0.21, 9.9], "600 to 650": [4.1, 0.286, 2.6, 0.22, 7.6], "650 to 700": [3.7, 0.299, 2.2, 0.23, 6.3], "700 to 750": [2.7, 0.308, 1.4, 0.23, 4.3], "750 to 800": [2.3, 0.311, 1.1, 0.21, 2.3], "800 to 850": [2.4, 0.245, 0.8, 0.19, 2.0], "850 to 900": [2.3, 0.172, 0.5, 0.14, 2.0], "900 to 950": [1.5, 0.106, 0.2, 0.07, 1.3], "950 to 1000": [0.2, 0.081, 0.0, 0.05, 0.0]}}, "dielectric_response": {"method": "Perturbation theory in r²SCAN+rVV10 by our DFT code, on a shifted 2×2×2 mesh, with the ions' part from the harmonic modes at Γ. One soft mode can dominate that part in a cell, so these are medians over every cell.", "known_error": "These weren't themselves checked against measurements. In 356 oxide cells both constants were a median 2% above those of a method in VASP, whose static constant erred by about 25% against measured oxides. That one was 1.6 to 1.8 times too high for five of nine films with much La or Zr, and only 0.4 to 0.6 of the four highest measured constants, those of Nb₂O₅, SrTa₂O₆, LaLuO₃ and a bismuth borate.", "electronic_dielectric_constant": 4.35, "static_dielectric_constant": 20.6, "mean_born_charges_e": {"Hf": 5.17, "La": 4.51, "Nb": 5.7, "O": -2.46, "Ta": 5.88}}, "run_times": ["r²SCAN+rVV10 relaxation, perturbation theory with a field and Allen–Feldman sums in our DFT code, 6 runs (96 to 103 atoms): 497 to 791 s each on 16 vCPUs (AMD EPYC)."]}